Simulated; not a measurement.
{"formula": "ZrV2Ru3", "space_group": "P4/mmm", "property": "Bader charges", "method": {"name": "r²SCAN, with Bader's analysis of the density", "program": "our DFT code", "known_error": "In our tests on over 100 crystals, our DFT code's and VASP's mean charges of an element differed by 0.01 e in the median, and by about 0.3 e at most, in perchlorates, where our DFT code's match a calculation with all the electrons."}, "notes": ["Sites are numbered by element in the order of the structure's list, and are given only where an element's atoms differ by 0.05 e or more.", "A Bader charge is not an oxidation state: in a salt it's usually smaller, and in an alloy it also counts how the atoms share the space.", "Our own script averages the atoms' charges, and gives any maximum of the density on a bond between two like atoms of a non-metal or metalloid to those atoms.", "Electrons between the atoms, as in an electride, count as an atom's unless the density has a maximum there."], "structure": {"cell": {"a": 2.979, "c": 9.978}, "sites": [["Zr", "1a", 0, 0, 0], ["V", "2g", 0, 0, 0.3434], ["Ru", "1d", 0.5, 0.5, 0.5], ["Ru", "2h", 0.5, 0.5, 0.2085]], "relaxed_in": "r²SCAN", "starting_structure": "a calculated one from the Alexandria database"}, "values": {"mean_charges_e": {"Zr": 1.32, "V": 1.14, "Ru": -1.2}, "charges_of_unlike_sites_e": {"Ru1": -1.05, "Ru2": -1.28}, "mean_basin_volumes_Å3": {"Zr": 14.3, "V": 9.1, "Ru": 18.7}}, "ground_state": {"method": "r²SCAN", "program": "our DFT code", "energy_above_hull_meV_per_atom": 64, "magnetic_order": "none"}, "run_times": {"this_property": ["Our DFT code, r²SCAN single point with Bader charges (6 atoms, 972 k-points): 16 s on 4 vCPUs (AMD EPYC)."]}}